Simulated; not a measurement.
{"formula": "Rb3PbNp3Se8", "space_group": "R-3m", "property": "Mössbauer parameters", "of": {"nucleus": "237Np"}, "method": {"name": "r²SCAN+rVV10", "program": "dft", "known_error": "In our tests its isomer shifts missed 6 measured ones by 6 mm/s on average, of a range of 92."}, "notes": ["The parameters are for atoms at rest. They are calculated with harder PAW data than usual. Velocities are for the γ ray of 59.54 keV. The coupling is eQVzz, for the ground level's tabulated quadrupole moment Q of +3886 mb (Stone, IAEA, INDC(NDS)-0833, 2021).", "The isomer shift is against NpAl₂, from the density at the nucleus by a straight line that is fitted to the measured shifts of 6 sites. So few sites, of which only one is in a metal, make the known error itself unsure. The one of Np(VI) was missed by 16 mm/s when it was left out of the fit. We haven't compared this nucleus's calculated couplings with measured ones.", "Spin–orbit coupling is left out, which can move the gradients at and beside Pb and Np. In our tests it moved some heavy elements' by next to nothing, and Bi's in Bi₂Se₃ by over half.", "The gradients are those of the magnetic state, whose order, uneven filling of the orbitals or slight distortion can give a site a gradient or an asymmetry that the structure's symmetry forbids.", "A range runs over a site's atoms, which the magnetic state makes differ.", "The remaining notes are on the crystal's structure and ground state.", "A partly filled 5f shell has several states in r²SCAN, and a calculation can end in one that is up to 0.1 eV per atom above the lowest, with another gap and another ranking of the magnetic orders.", "The ground state's moments on neptunium are the spins alone, without the orbital moments that spin–orbit coupling brings. The real moments on neptunium, and their order, may be quite different, or they may vanish.", "r²SCAN puts the filled 5f levels of neptunium too high and the empty ones too low, so the real gap may be much wider than r²SCAN's. The ground state leaves out spin–orbit coupling, which may narrow or close its gap.", "r²SCAN+rVV10 can choose the wrong magnetic order, or give one to a crystal that really has none."], "caution": "The crystal's structure or ground state is in some doubt; see the notes after the results.", "values": {"sites": {"Np": {"isomer_shift_mm_per_s": {"from": 7, "to": 14}, "quadrupole_coupling_mm_per_s": null}}}, "structure": {"cell": {"a": 8.545, "c": 23.547}, "sites": [["Rb", "9d", 0.5, 0, 0.5], ["Pb", "3a", 0, 0, 0], ["Np", "9e", 0.5, 0, 0], ["Se", "6c", 0, 0, 0.267], ["Se", "18h", 0.1567, 0.8433, 0.6006]], "relaxed_in": "r²SCAN+rVV10", "starting_structure": "a calculated one from the Alexandria database"}, "ground_state": {"method": "r²SCAN+rVV10", "program": "dft", "energy_above_hull_meV_per_atom": 10, "magnetic_order": "ferromagnetic", "kind_of_order_is_decided_in_this_method": false}, "notes_on_the_results": {"notes": ["At Np the calculation gives a quadrupole coupling eQVzz of +30.40 to +32.00 mm/s, from Vzz = +15.5 to +16.4 and η = 0.40 to 0.49, with Vzz in 10²¹ V/m².", "No quadrupole coupling is given as a value, since the f shell may be partly filled, and this calculation can't be relied on for which of its orbitals are filled.", "No hyperfine field is given, since at Np it usually comes mostly from the 5f electrons' orbital moment, which needs spin–orbit coupling.", "The remaining notes are on the crystal's structure and ground state.", "The magnetic order is undecided, since an order that lay near or below parallel spins in rougher runs has no final run on this structure.", "A distortion to a lower symmetry strains the crystal by up to 0.3% and shifts atoms by up to 0.06 Å, which is averaged out in the structure that is given."]}, "run_times": {"this_property": ["r²SCAN+rVV10 single point with electric field gradients (30 atoms, 48 k-points, spin-polarised, 800 eV cutoff): 39 min on 32 vCPUs (Intel Xeon)."]}}